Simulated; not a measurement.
{"formula": "LiAlO2", "space_group": "I4_1/amd", "property": "effective masses", "method": {"name": "r²SCAN without spin–orbit coupling or phonons, as the bare bands' conductivity masses, averaged over each edge's carriers at 300 K", "program": "The DFT code and BoltzTraP2 26.3.1", "known_error": "In our tests against HSE06 with spin–orbit coupling, r²SCAN's mean masses were 8% off for the electrons of 12 semiconductors and 13% off for the holes of nine, which were mostly too light."}, "notes": ["A carrier's mass is the harmonic mean over directions.", "The distance to the next band is the least at one k-point, among the states within 0.1 eV of the edge.", "Coordinates of k are in the reciprocal axes of the conventional cell.", "The remaining notes are on the crystal's structure and ground state.", "The gap in r²SCAN is typically 20 to 30% too narrow, by our tests."], "values": {"electron_mass_mₑ": 0.47, "electron_masses_by_direction_mₑ": {"in the ab plane": 0.46, "along c": 0.49}, "electron_density_of_states_mass_mₑ": 0.46, "effective_density_of_conduction_states_at_300_K_per_cm3": 7.8e+18, "conduction_bottom_at": "Γ", "distance_to_the_next_conduction_band_eV": 3.35, "hole_mass_mₑ": 1.6, "hole_masses_by_direction_mₑ": {"in the ab plane": 1.1, "along c": 11}, "hole_density_of_states_mass_mₑ": 5.6, "effective_density_of_valence_states_at_300_K_per_cm3": 3.3e+20, "valence_top_at": "zone-boundary point k = (0.5, 0.5, 0.5)", "distance_to_the_next_valence_band_eV": 0.0}, "structure": {"origin_choice": 2, "cell": {"a": 3.866, "c": 8.303}, "sites": [["Li", "4a", 0, 0.75, 0.125], ["Al", "4b", 0, 0.25, 0.375], ["O", "8e", 0, 0.25, 0.1488]], "relaxed_in": "r²SCAN", "starting_structure": "a calculated one from the Open Quantum Materials Database"}, "ground_state": {"method": "r²SCAN", "program": "dft", "energy_above_hull_meV_per_atom": 32, "magnetic_order": "none"}, "notes_on_the_results": {"notes": ["Two bands meet at the valence top, to within 5 meV.", "The remaining notes are on the crystal's structure and ground state.", "The crystal lies 32 meV per atom above another structure of this formula, a measured one (COD 9009880) in space group R-3m."]}, "run_times": {"this_property": ["r²SCAN single point with band energies, 7 runs (8 atoms, 147 k-points): from 4 s (bands at 1 k-point) to 8 s (bands at 320 k-points) on 4 vCPUs (AMD EPYC), summing to 46 s.", "BoltzTraP2, band interpolation and Boltzmann transport (8 atoms, 4 bands, 664 irreducible k-points): 59 s on 4 vCPUs (AMD EPYC).", "Together these used 7.0 vCPU-minutes."]}}